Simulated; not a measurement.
{"formula": "Nb12NiAl3", "space_group": "Pmmm", "property": "plasma frequency and Fermi velocity", "method": {"name": "r²SCAN", "program": "The DFT code and BoltzTraP2 26.3.1", "known_error": "In our tests on 28 metals, its plasma frequencies missed the measured ones by 13% in the median and were mostly too high, most of all in the magnets Fe and FeSn, at 1.7 and 2.6 times the measured."}, "notes": ["BoltzTraP2 interpolated the bands from 6165 irreducible k-points. The sums over the Fermi surface are at 300 K, without spin–orbit coupling. The plasma frequency is Drude's, unscreened. All electrons are taken to have one mean free path λ, which isn't calculated. Correlations that make electrons heavier are left out.", "These are the figures of the magnetic order that is given, and can change much with that order."], "caution": "The crystal's structure or ground state is in some doubt; see the notes after the results.", "structure": {"cell": {"a": 5.137, "b": 5.162, "c": 10.335}, "sites": [["Nb", "2m", 0, 0.256, 0], ["Nb", "2n", 0, 0.2436, 0.5], ["Nb", "2s", 0.5, 0, 0.1187], ["Nb", "2s", 0.5, 0, 0.3711], ["Nb", "4x", 0.2511, 0.5, 0.245], ["Ni", "1f", 0.5, 0.5, 0], ["Al", "1h", 0.5, 0.5, 0.5], ["Al", "2q", 0, 0, 0.2511]], "relaxed_in": "r²SCAN", "starting_structure": "a calculated one from the Alexandria database"}, "values": {"plasma_frequency_eV": 2.91, "rms_fermi_velocity_1e5_m_per_s": 2.12, "resistivity_times_mean_free_path_1e-16_ohm_m2": 13.7, "lowest_plasma_frequency_eV": 2.44, "highest_plasma_frequency_eV": 3.15, "resistivity_times_mean_free_path_along_best_axis_1e-16_ohm_m2": 11.9, "resistivity_times_mean_free_path_along_worst_axis_1e-16_ohm_m2": 18.4, "spin_polarisation_of_current_percent": 0}, "ground_state": {"method": "r²SCAN", "program": "dft", "energy_above_hull_meV_per_atom": 41, "magnetic_order": "ferromagnetic", "kind_of_order_is_decided_in_this_method": false}, "notes_on_the_results": {"notes": ["The plasma frequency is 3.15 eV along b, 3.08 along a and 2.44 along c, with a root mean square of 2.91.", "The resistivity times λ is 11.9 × 10⁻¹⁶ Ω m² along b, 12.5 along a and 18.4 along c, with a harmonic mean of 13.7.", "The mean plasma frequency is 2.05 eV for the majority spin and 2.06 eV for the minority spin, which add in squares. In these sums the two spins have 0.64 and 0.59 states per eV and atom, with root-mean-square velocities of 2.07 and 2.18 × 10⁵ m/s. With one relaxation time, the current's spin polarisation is 0%.", "The remaining notes are on the crystal's structure and ground state.", "The magnetic order is undecided, since the lowest states are too close to rank with confidence. DFT often gives a metal weak moments that the real one lacks, so this one's may not be real."]}, "run_times": {"this_property": ["r²SCAN single point with band energies, 28 runs (16 atoms, 320 k-points, spin-polarised): from 29 s (bands at 64 k-points) to 88 s (bands at 469 k-points) on 16 vCPUs (AMD EPYC), summing to 32 min.", "BoltzTraP2, band interpolation and Boltzmann transport, 5 runs (16 atoms): from 6 s (24 bands, 64 irreducible k-points) to 45 s (26 bands, 2,347 irreducible k-points) on 4 vCPUs (AMD EPYC), summing to 75 s.", "BoltzTraP2, band interpolation and Boltzmann transport (16 atoms, 26 bands, 6,165 irreducible k-points): 2.4 min on 32 vCPUs (AMD EPYC).", "Together these used 9.8 vCPU-hours."]}}